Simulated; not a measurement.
{"formula": "InGaP2", "space_group": "R3m", "property": "band gap under pressure", "method": {"name": "r²SCAN, from cells of slightly less and more volume with the shape and atoms relaxed, at 0 K", "program": "dft", "known_error": "In our tests of r²SCAN on nine mostly stiff crystals without moments, the gap's dE/d ln V was on average 1.0 eV from the measured one and its dE/dP 7 meV per GPa, though a soft crystal's error per GPa can be many times that."}, "caution": "The crystal's structure or ground state is in some doubt; see the notes after the results.", "values": {"gap_slope_with_pressure_meV_per_GPa": 65.5, "gap_slope_with_log_volume_eV": -4.94, "least_direct_gap_slope_with_log_volume_eV": -4.94, "hydrostatic_bulk_modulus_GPa": 75.4}, "measured": ["Measured on Ga0.5In0.5P (alloy, F-43m): pressure slope of the gap 84 meV/GPa.", "Measured on Ga0.5In0.5P (alloy, F-43m): pressure slope of the gap 88 meV/GPa."], "structure": {"cell": {"a": 4.014, "c": 19.761}, "sites": [["In", "3a", 0, 0, 0], ["Ga", "3a", 0, 0, 0.4997], ["P", "3a", 0, 0, 0.1293], ["P", "3a", 0, 0, 0.6187]], "relaxed_in": "r²SCAN", "starting_structure": "a calculated one from the Materials Project"}, "ground_state": {"method": "r²SCAN", "program": "dft", "energy_above_hull_meV_per_atom": 42, "band_gap_eV": 1.09, "magnetic_order": "none"}, "notes_on_the_results": {"notes": ["With 2% less and more volume (steps of 0.02 in ln V), and the shape and atoms relaxed, the pressure changes by +1.57 and −1.44 GPa, which is a bulk modulus of 75.4 GPa. Each 1% of volume changes a by 0.35% and c by 0.30%.", "The r²SCAN gap changes by +98 meV when squeezed and by −99 meV when stretched, so dE/d ln V is −4.94 eV and dE/dP is 65.5 meV per GPa.", "The gap stays direct, so the least direct gap has nearly the same slope.", "The remaining notes are on the crystal's structure and ground state.", "Another structure of this formula, one from Alexandria in space group I-42d, lies 30 meV per atom below the crystal.", "At its size, the gap in r²SCAN is typically 20 to 40% too narrow, by our tests, and can be under half the real one."]}, "run_times": {"this_property": ["r²SCAN relaxation in a fixed cell, 5 runs (4 atoms, 500 k-points): from 8 s (1 step) to 15 s (4 steps) on 4 vCPUs (Intel Xeon), summing to 60 s.", "r²SCAN single point with band energies, 3 runs (4 atoms): from 6 s (108 k-points, bands at 46 k-points) to 7 s (256 k-points, bands at 39 k-points) on 4 vCPUs (AMD EPYC), summing to 19 s.", "Together these used 5.3 vCPU-minutes."]}}